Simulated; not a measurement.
{"formula": "Li2LaCeO2Se2", "space_group": "P4mm", "property": "relaxed structure and formation energy", "method": {"name": "r²SCAN", "program": "dft", "known_error": "On compounds other than oxides and halides in our tests, it missed measured formation enthalpies by 0.06 eV per atom and volumes by 1.6% on average. Its competing phases and elements may have used any of our builds. Put on one zero, their energies agreed within 0.13 meV per atom in nine of ten, but about one magnetic run in fifty ended in another state."}, "notes": ["A learned potential took the relaxation's first steps, and DFT finished it. No distortion of lower symmetry was looked for, except any that an order of spins or orbitals brings, so the crystal may be unstable against one.", "The hull is built from a list of measured and predicted phases of these elements, in the same method. Most of those were relaxed by a learned potential and then loosely by DFT, which in a few left the potential's cell as it was.", "A label such as Se1 counts that element's sites, in the structure's order.", "Our list of phases has no other structure of this formula, so none was compared.", "r²SCAN leaves the 4f electron of trivalent Ce at the Fermi level, which can make an insulator a metal. A partly filled 4f shell has several states in r²SCAN, and a calculation can end in one that is up to 0.1 eV per atom above the lowest.", "Its gap is called direct or indirect in the zone of the magnetic cell, which is 4 times as large as the crystal's primitive cell and folds its bands.", "r²SCAN can choose the wrong magnetic order, or give one to a crystal that really has none.", "The moment on Ce is the spin alone, without the orbital moment, which opposes the spin and is usually larger."], "caution": "Some of these results are doubtful; see the notes after them.", "structure": {"cell": {"a": 4.072, "c": 9.053}, "sites": [["Li", "2c", 0.5, 0, 0], ["La", "1a", 0, 0, 0.3679], ["Ce", "1b", 0.5, 0.5, 0.6347], ["O", "2c", 0.5, 0, 0.5037], ["Se", "1a", 0, 0, 0.8306], ["Se", "1b", 0.5, 0.5, 0.1714]], "relaxed_in": "r²SCAN", "before_relaxation": {"source": "a calculated one from the Open Quantum Materials Database", "space_group": "P4mm", "cell": {"a": 4.084, "c": 9.026}, "sites": [["Li", "2c", 0.5, 0, 0], ["La", "1a", 0, 0, 0.3658], ["Ce", "1b", 0.5, 0.5, 0.6358], ["O", "2c", 0.5, 0, 0.4988], ["Se", "1a", 0, 0, 0.8297], ["Se", "1b", 0.5, 0.5, 0.1692]]}}, "values": {"formation_energy_eV_per_atom": -2.661, "energy_above_hull_meV_per_atom": 0, "cohesive_energy_eV_per_atom": 5.39, "band_gap_eV": 0.82, "gap_is_direct": true, "least_direct_gap_eV": 0.82, "density_g_per_cm3": 5.34, "volume_Å3_per_atom": 18.77, "magnetic_order": "antiferromagnetic", "kind_of_order_is_decided_in_this_method": false, "net_moment_μB_per_formula_unit": 0.0, "dimensions_of_bonding": 3, "is_polar": true, "nearest_neighbours_Å": {"Ce–O": 2.36, "La–O": 2.38, "Li–Se": 2.55}, "neighbours": {"Li": "4 Se (2 at 2.55 and 2 at 2.56 Å) [LiSe₄ tetrahedron, angles 105 to 111°]", "La": "4 O at 2.38 Å and 4 Se at 3.38 Å [LaO₄Se₄ square antiprism]", "Ce": "4 O at 2.36 Å and 4 Se at 3.38 Å", "O": "2 Ce at 2.36 Å and 2 La at 2.38 Å", "Se1": "4 Li at 2.55 Å and 4 Ce at 3.38 Å", "Se2": "4 Li at 2.56 Å and 4 La at 3.38 Å"}, "shortest_distances_of_other_pairs_Å": {"Li–Li": 2.88, "La–Ce": 3.76, "Li–Ce": 3.88, "Li–La": 3.9}, "lowest_mixture_of_other_formulas": [{"formula": "LiCeOSe", "space_group": "P4/nmm", "share_of_atoms": 0.5, "formation_energy_eV_per_atom": -2.63, "structure_is_from": "OQMD"}, {"formula": "LiLaOSe", "space_group": "P4/nmm", "share_of_atoms": 0.5, "formation_energy_eV_per_atom": -2.692, "structure_is_from": "OQMD"}], "energy_above_that_mixture_meV_per_atom": 0}, "notes_on_the_results": {"notes": ["Through its 4 Se, Li shares edges with 4 Li, 2 La and 2 Ce, and corners with 4 Li (Li–Se–Li 105 to 106°), 4 La and 4 Ce. Through its 4 O and 4 Se, La shares faces with 4 La, edges with 4 Li and 4 Ce, and corners with 8 Li and 4 La. Through its 4 O and 4 Se, Ce shares faces with 4 Ce, edges with 4 Li and 4 La, and corners with 8 Li and 4 Ce.", "The formation energy is relative to bcc Li, double hcp La, fcc Ce, O₂ molecules and trigonal Se.", "The magnetic order is undecided, since the states that were compared may fill their orbitals differently.", "In its magnetic order, a distortion shifts atoms by up to 0.01 Å, which is averaged out in the structure that is given.", "Beside the open 4f shell of trivalent Ce, the gap in r²SCAN usually opens at the 4f levels, and one of this size was typically a third of HSE06's in our tests."]}, "run_times": {"relaxation_and_ground_state": ["The learned potential PET-MAD, first guess at the structure, which DFT may not use (8 atoms): 14 s on 4 vCPUs (Intel Xeon).", "r²SCAN single point, 12 runs (spin-polarised): from 18 s (16 atoms, 36 k-points, light settings) to 4.3 min (16 atoms, 128 k-points) on 4 vCPUs, summing to 14 min.", "r²SCAN single point, 2 runs (32 atoms, spin-polarised): 95 s (48 k-points, light settings) and 7.2 min (72 k-points) on 16 vCPUs (AMD EPYC).", "r²SCAN relaxation (8 atoms, 128 k-points, spin-polarised, 7 steps): 1.9 min on 4 vCPUs (AMD EPYC).", "r²SCAN relaxation (32 atoms, 36 k-points, spin-polarised, 8 steps): 7.8 min on 16 vCPUs (AMD EPYC).", "r²SCAN single point (8 atoms, 72 k-points, light settings): 5 s on 4 vCPUs (AMD EPYC).", "r²SCAN single point with band energies, 2 runs (32 atoms, 72 k-points, spin-polarised): 12 min (bands at 63 k-points) and 12 min (bands at 8 k-points) on 16 vCPUs (AMD EPYC).", "Together these used 12 vCPU-hours."]}}